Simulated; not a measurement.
{"formula": "Cs4BiSbCl12", "space_group": "I4_1/amd", "property": "Bader charges", "method": {"name": "r²SCAN+rVV10, with Bader's analysis of the density", "program": "our DFT code", "known_error": "In our tests on over 100 crystals, our DFT code's and VASP's mean charges of an element differed by 0.01 e in the median, and by about 0.3 e at most, in perchlorates, where our DFT code's match a calculation with all the electrons."}, "notes": ["Sites are numbered by element in the order of the structure's list, and are given only where an element's atoms differ by 0.05 e or more.", "A Bader charge is not an oxidation state: in a salt it's usually smaller, and in an alloy it also counts how the atoms share the space.", "Our own script averages the atoms' charges, and gives any maximum of the density on a bond between two like atoms of a non-metal or metalloid to those atoms.", "The values leave out spin–orbit coupling."], "caution": "The crystal's structure or ground state is in some doubt; see the notes after the results.", "values": {"mean_charges_e": {"Cs": 0.87, "Bi": 1.71, "Sb": 2.32, "Cl": -0.63}, "charges_of_unlike_sites_e": {"Cl1": -0.71, "Cl2": -0.55, "Cl3": -0.71, "Cl4": -0.55}, "mean_basin_volumes_Å3": {"Cs": 36.5, "Bi": 19.5, "Sb": 12.3, "Cl": 31.7}}, "structure": {"origin_choice": 2, "cell": {"a": 10.331, "c": 20.942}, "sites": [["Cs", "16f", 0.2304, 0, 0], ["Bi", "4a", 0, 0.75, 0.125], ["Sb", "4b", 0, 0.25, 0.375], ["Cl", "8e", 0, 0.25, 0.004], ["Cl", "8e", 0, 0.25, 0.2603], ["Cl", "16h", 0, 0.0119, 0.1302], ["Cl", "16h", 0, 0.0178, 0.3759]], "relaxed_in": "r²SCAN+rVV10", "starting_structure": "a calculated one from the Materials Project"}, "ground_state": {"method": "r²SCAN+rVV10", "program": "our DFT code", "energy_above_hull_meV_per_atom": 0, "magnetic_order": "none"}, "notes_on_the_results": {"notes": ["The remaining notes are on the crystal's structure and ground state.", "The ground state's band edges weren't searched for again with spin–orbit coupling, so its gap with that may be too wide.", "Spin–orbit coupling narrows the gap in r²SCAN+rVV10 little, if at all. In our tests on such compounds of Pb, Bi or Po, that gap was typically 20 to 30% narrower than HSE06's, which may itself be too wide."]}, "run_times": {"this_property": ["Our DFT code, r²SCAN+rVV10 single point with Bader charges (36 atoms, 36 k-points): 39 s on 16 vCPUs (AMD EPYC)."]}}